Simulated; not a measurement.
{"formula": "NiAu6Zn12", "space_group": "R-3m", "property": "relaxed structure and formation energy", "method": {"name": "r²SCAN", "program": "dft", "known_error": "On alloys and other crystals with few anions or none in our tests, it missed measured formation enthalpies by 0.05 eV per atom and volumes by 1.5% on average. Its competing phases and elements may have used any of our builds. Put on one zero, their energies agreed within 0.13 meV per atom in nine of ten, but about one magnetic run in fifty ended in another state."}, "notes": ["A learned potential took the relaxation's first steps, and DFT finished it. No distortion of lower symmetry was looked for, except any that an order of spins or orbitals brings, so the crystal may be unstable against one.", "The values with spin–orbit coupling rest on a further run, with no atom moved. All the others leave it out.", "The hull is built from a list of measured and predicted phases of these elements, in the same method. Most of those were relaxed by a learned potential and then loosely by DFT, which in a few left the potential's cell as it was.", "In our tests the cohesive energies of 22 transition metals missed by 0.4 eV per atom on average, and a compound carries its elements' errors in proportion.", "The states at the Fermi level are averaged over about 0.1 eV.", "A label such as Zn1 counts that element's sites, in the structure's order.", "The formation energy is relative to ferromagnetic fcc Ni, fcc Au and hcp Zn.", "Our list of phases has no other structure of this formula, so none was compared."], "structure": {"cell": {"a": 9.991, "c": 10.383}, "sites": [["Ni", "3a", 0, 0, 0], ["Au", "18h", 0.1576, 0.8424, 0.0575], ["Zn", "18h", 0.0903, 0.9097, 0.8161], ["Zn", "18h", 0.0987, 0.9013, 0.3913]], "relaxed_in": "r²SCAN", "before_relaxation": {"source": "a calculated one from the Alexandria database", "space_group": "R-3m", "cell": {"a": 10.134, "c": 10.557}, "sites": [["Ni", "3a", 0, 0, 0], ["Au", "18h", 0.1573, 0.8427, 0.0577], ["Zn", "18h", 0.0907, 0.9093, 0.8161], ["Zn", "18h", 0.0989, 0.9011, 0.3911]]}}, "values": {"formation_energy_eV_per_atom": -0.137, "energy_above_hull_meV_per_atom": 73, "cohesive_energy_eV_per_atom": 2.39, "band_gap_eV": 0.0, "states_at_fermi_level_per_eV_per_atom": 0.27, "unenhanced_sommerfeld_coefficient_mJ_per_K2_per_mol_of_atoms": 0.64, "density_g_per_cm3": 11.24, "volume_Å3_per_atom": 15.75, "magnetic_order": "none", "formation_energy_with_spin_orbit_eV_per_atom": -0.144, "band_gap_with_spin_orbit_eV": 0.0, "states_at_fermi_level_with_spin_orbit_per_eV_per_atom": 0.27, "dimensions_of_bonding": 3, "is_polar": false, "nearest_neighbours_Å": {"Ni–Zn": 2.47, "Au–Zn": 2.61}, "neighbours": {"Ni": "6 Zn at 2.47 Å and 6 Au at 2.79 Å [icosahedron]", "Au": "7 Zn at 2.61 to 2.76 Å, 1 Ni at 2.79 Å and 2 Au at 2.98 Å", "Zn1": "1 Ni at 2.47 Å, 4 Au (1 at 2.61, 2 at 2.71 and 1 at 2.76 Å) and 5 Zn (1 at 2.67 and 4 at 2.71 Å)", "Zn2": "3 Au (1 at 2.63 and 2 at 2.64 Å) and 7 Zn at 2.64 to 2.96 Å"}, "lowest_mixture_of_other_formulas": [{"formula": "Au2Zn3", "space_group": "Cmcm", "share_of_atoms": 0.789, "formation_energy_eV_per_atom": -0.211, "structure_is_from": "Alexandria"}, {"formula": "Ni16Zn53", "space_group": "Cmce", "share_of_atoms": 0.196, "formation_energy_eV_per_atom": -0.201, "structure_is_from": "the Materials Project"}, {"formula": "NiZn", "space_group": "P4/mmm", "share_of_atoms": 0.014, "formation_energy_eV_per_atom": -0.254, "structure_is_from": "the Materials Project"}], "energy_above_that_mixture_meV_per_atom": 73}, "notes_on_the_results": {"notes": ["No lower state came from starting with parallel or opposed spins."]}, "run_times": {"relaxation_and_ground_state": ["The learned potential PET-OMat, first guess at the structure, which DFT may not use (19 atoms): 15 s on 4 vCPUs (AMD EPYC).", "r²SCAN single point, 2 runs (19 atoms): 37 s (128 k-points, light settings) and 73 s (54 k-points, spin-polarised) on 4 vCPUs (Intel Xeon).", "r²SCAN single point, 6 runs: from 6 s (19 atoms, 128 k-points, spin-polarised, light settings) to 88 s (38 atoms, 64 k-points, spin-polarised, light settings) on 16 vCPUs, summing to 2.6 min.", "r²SCAN relaxation, 2 runs (19 atoms, 5 steps): 18 s (128 k-points) and 55 s (320 k-points) on 16 vCPUs (Intel Xeon).", "r²SCAN single point with band energies (19 atoms, 160 k-points, bands at 110 k-points): 13 s on 16 vCPUs (AMD EPYC).", "r²SCAN single point with density of states (19 atoms, 80 k-points, 640-point k-mesh for the density of states): 29 s on 16 vCPUs (Intel Xeon).", "r²SCAN+SOC single point with density of states (19 atoms, 80 k-points, 640-point k-mesh for the density of states): 61 s on 16 vCPUs (Intel Xeon).", "Together these used 98 vCPU-minutes."]}}